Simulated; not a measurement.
{"formula": "Al2Te5", "space_group": "I4/m", "property": "phonon spectrum", "method": {"name": "harmonic phonons by finite displacements in r²SCAN+rVV10", "program": "The DFT code for the forces and phonopy 4.13 for the interpolation, with our own scripts for the force constants and sums", "known_error": "In our tests of r²SCAN on insulators without moments, the highest optical frequency at Γ, without any longitudinal shift, was typically 1.3% from the measured one (91 crystals) and the entropy at 298 K 1.2% (62), with nine in ten within about 6 and 4%, but one soft polar mode was 30% too low."}, "notes": ["The force constants are from frozen waves at 4 distinct wavevectors, on a superlattice that is at least 13 Å across.", "The LO–TO splitting is from Born charges and ε∞ found by perturbation theory with r²SCAN.", "The sums over the modes are given whether or not the crystal survives to each temperature, and leave out anharmonicity and thermal expansion.", "An instability between the calculated wavevectors could be missed, as could a weak one to a uniform strain.", "The Debye temperature is that of a Debye spectrum with the same mean frequency, and can lie far from the usual one, which rests on the sound waves.", "The dispersion's lines are in the reciprocal axes of the conventional cell, and run from Γ up to the wave that doubles the primitive cell. A point with * is interpolated, which is least sure for the lowest branches, and can make a real mode imaginary. At ζ = 0 the longitudinal modes have their shift for that direction.", "Wavevectors q are in the reciprocal axes of the conventional cell.", "The values leave out spin–orbit coupling.", "The remaining notes are on the crystal's structure and ground state.", "The gap in r²SCAN+rVV10 is typically 20 to 30% too narrow, by our tests.", "With spin–orbit coupling a gap in r²SCAN+rVV10 is usually too narrow, so it needn't be nearer the real one than the gap without."], "structure": {"cell": {"a": 8.051, "c": 6.874}, "sites": [["Al", "4d", 0, 0.5, 0.25], ["Te", "2a", 0, 0, 0], ["Te", "8h", 0.1827, 0.3299, 0]], "relaxed_in": "r²SCAN+rVV10", "starting_structure": "a calculated one from the Alexandria database"}, "values": {"has_imaginary_modes": false, "highest_frequency_cm-1": 373, "optical_frequencies_at_gamma_cm-1": [75, 75, 80, 80, 89, 93, 96, 103, 103, 121, 122, 147, 261, 261, 294, 294, 298, 349], "frequencies_at_zone_boundary_cm-1": {"q = (1/2, 0, 1/2)": [37, 43, 59, 61, 69, 72, 78, 79, 93, 98, 103, 108, 113, 141, 141, 264, 265, 300, 314, 323, 338], "q = (1/2, 1/2, 0)": [38, 45, 52, 52, 64, 69, 73, 88, 97, 105, 107, 117, 124, 127, 147, 263, 264, 298, 307, 323, 342], "q = (0, 0, 1)": [47, 47, 64, 64, 65, 65, 70, 81, 90, 102, 104, 104, 119, 133, 151, 263, 263, 299, 308, 308, 373]}, "dispersion_cm-1": {"(ζ, 0, 0)": {"ζ = 0": [0, 0, 0, 75, 77, 80, 80, 89, 93, 96, 103, 121, 122, 129, 147, 261, 261, 294, 299, 314, 349], "ζ = 1/4*": [19, 23, 29, 68, 71, 72, 80, 91, 93, 100, 103, 116, 124, 131, 147, 260, 263, 298, 298, 317, 347], "ζ = 1/2*": [34, 42, 44, 62, 63, 64, 80, 89, 95, 100, 107, 111, 128, 128, 148, 259, 266, 298, 303, 319, 351], "ζ = 3/4*": [43, 47, 56, 63, 63, 64, 75, 84, 94, 100, 106, 107, 122, 131, 149, 261, 264, 299, 307, 313, 365], "ζ = 1": [47, 47, 64, 64, 65, 65, 70, 81, 90, 102, 104, 104, 119, 133, 151, 263, 263, 299, 308, 308, 373]}, "(ζ, ζ, 0)": {"ζ = 0": [0, 0, 0, 75, 77, 80, 80, 89, 93, 96, 103, 121, 122, 129, 147, 261, 261, 294, 299, 314, 349], "ζ = 1/8*": [15, 16, 21, 71, 73, 77, 78, 91, 93, 98, 104, 121, 123, 128, 147, 261, 261, 296, 298, 315, 348], "ζ = 1/4*": [27, 31, 37, 65, 66, 72, 75, 91, 94, 102, 106, 122, 124, 126, 147, 262, 262, 298, 302, 317, 345], "ζ = 3/8*": [35, 41, 46, 59, 66, 67, 74, 89, 96, 105, 106, 119, 124, 127, 147, 263, 263, 298, 306, 321, 343], "ζ = 1/2": [38, 45, 52, 52, 64, 69, 73, 88, 97, 105, 107, 117, 124, 127, 147, 263, 264, 298, 307, 323, 342]}, "(0, 0, ζ)": {"ζ = 0": [0, 0, 0, 75, 75, 80, 80, 91, 93, 96, 103, 103, 121, 122, 147, 261, 261, 294, 294, 335, 349], "ζ = 1/4*": [24, 24, 41, 71, 71, 80, 80, 89, 91, 98, 101, 101, 102, 138, 144, 261, 261, 297, 297, 340, 343], "ζ = 1/2*": [39, 39, 64, 64, 69, 73, 79, 79, 93, 95, 100, 100, 104, 138, 147, 261, 261, 303, 303, 327, 353], "ζ = 3/4*": [43, 43, 60, 60, 67, 74, 74, 80, 91, 100, 102, 102, 113, 134, 151, 262, 262, 307, 307, 308, 367], "ζ = 1": [47, 47, 64, 64, 65, 65, 70, 81, 90, 102, 104, 104, 119, 133, 151, 263, 263, 299, 308, 308, 373]}}, "density_of_states": {"bin_width_cm-1": 20, "percent_of_modes": [0, 4, 11, 18, 11, 16, 6, 5, 0, 0, 0, 0, 0, 9, 2, 11, 3, 3, 0]}, "mean_frequency_cm-1": 147, "mean_frequency_by_element_cm-1": {"Al": 271, "Te": 98}, "debye_temperature_of_the_mean_frequency_K": 283, "widest_gap_cm-1": 108, "branch_groups": [{"branches": 15, "range_cm-1": [0, 151], "kinetic_energy_percent": {"Te": 95}}, {"branches": 2, "range_cm-1": [259, 267], "kinetic_energy_percent": {"Al": 87, "Te": 13}}, {"branches": 4, "range_cm-1": [294, 373], "kinetic_energy_percent": {"Al": 88, "Te": 12}}], "zero_point_energy_meV_per_atom": 27.4, "vibrational_free_energy_meV_per_atom": {"50 K": 26, "100 K": 20, "200 K": -6, "298 K": -42, "600 K": -197, "1000 K": -461}, "vibrational_entropy_J_per_K_mol_atoms": {"50 K": 7.2, "100 K": 17.1, "200 K": 30.9, "298 K": 40.1, "600 K": 57.0, "1000 K": 69.6}, "isochoric_heat_capacity_J_per_K_mol_atoms": {"50 K": 11.1, "100 K": 17.4, "200 K": 22.1, "298 K": 23.5, "600 K": 24.6, "1000 K": 24.8}, "isochoric_specific_heat_at_298_K_J_per_g_K": 0.238, "mean_on_site_force_constant_N_per_m": {"Al": 128, "Te": 95}, "rms_displacement_along_one_axis_at_298_K_Å": {"Al": 0.114, "Te": 0.113}, "rms_displacement_along_one_axis_at_0_K_Å": {"Al": 0.055, "Te": 0.042}, "rms_displacement_by_axis_at_298_K_Å": {"Al": {"c": 0.097, "perpendicular to c": 0.121}, "Te": {"c": 0.107, "perpendicular to c": 0.115}}}, "ground_state": {"method": "r²SCAN+rVV10", "program": "dft", "energy_above_hull_meV_per_atom": 0, "magnetic_order": "none"}, "notes_on_the_results": {"notes": ["The optical frequencies at Γ are without the shift of the longitudinal modes, which takes none above the highest.", "The zone's boundary is listed only where a wave doubles the cell. The softest mode there has 97% of its kinetic energy on Te, and moves the atoms mostly perpendicular to c. Te moves furthest."]}, "run_times": {"this_property": ["r²SCAN+rVV10 single point, 9 runs (7 atoms, 128 k-points): 9 to 23 s each on 4 vCPUs (AMD EPYC), summing to 3.0 min.", "r²SCAN+rVV10 single point, 23 runs (14 atoms, 64 k-points): 9 to 22 s each on 16 vCPUs, summing to 5.3 min.", "r²SCAN DFPT permittivity and Born charges with their ground state (7 atoms, 4×4×4 k-mesh, 6×6×6 k-mesh for the density and further k-points of its own for the field's response): 31 s on 16 vCPUs (AMD EPYC).", "phonopy, phonon spectrum and thermal properties from given force constants (7 atoms): 3 s on 4 vCPUs (AMD EPYC).", "phonopy, phonon density of states from given force constants (7 atoms): 2 s on 4 vCPUs (AMD EPYC).", "phonopy, phonon dispersion from given force constants (7 atoms): 2 s on 4 vCPUs (AMD EPYC).", "Together these used 1.8 vCPU-hours."]}}